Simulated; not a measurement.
{"formula": "C9H11NOS", "space_group": "P-1", "property": "Bader charges", "method": {"name": "r²SCAN+rVV10, with Bader's analysis of the density", "program": "our DFT code", "known_error": "In our tests on over 100 crystals, our DFT code's and VASP's mean charges of an element differed by 0.01 e in the median, and by about 0.3 e at most, in perchlorates, where our DFT code's match a calculation with all the electrons."}, "notes": ["Sites are numbered by element in the order of the structure's list, and are given only where an element's atoms differ by 0.05 e or more.", "A Bader charge is not an oxidation state: in a salt it's usually smaller, and in an alloy it also counts how the atoms share the space.", "Our own script averages the atoms' charges, and gives any maximum of the density on a bond between two like atoms of a non-metal or metalloid to those atoms.", "The remaining notes are on the crystal's structure and ground state.", "In a crystal of molecules, the gap in r²SCAN+rVV10 was typically 35 to 45% narrower than by G₀W₀ in our tests."], "values": {"mean_charges_e": {"C": 0.17, "H": 0.09, "O": -1.16, "N": -1.32, "S": -0.03}, "charges_of_unlike_sites_e": {"C1": -0.05, "C2": 0.35, "C3": 0.01, "C4": -0.03, "C5": -0.03, "C6": 0.0, "C7": -0.02, "C8": 0.91, "C9": 0.41, "H1": 0.05, "H2": 0.47, "H3": 0.04, "H4": 0.04, "H5": 0.05, "H6": 0.06, "H7": 0.02, "H8": 0.07, "H9": 0.08, "H10": 0.04, "H11": 0.05}, "mean_basin_volumes_Å3": {"C": 9.7, "H": 6.2, "O": 12.7, "N": 13.0, "S": 31.6}}, "structure": {"cell": {"a": 6.84, "b": 7.84, "c": 9.152, "alpha": 112.22, "beta": 102.69, "gamma": 99.05}, "sites": [["C", "2i", 0.0173, 0.0795, 0.2791], ["C", "2i", 0.0776, 0.3107, 0.6099], ["C", "2i", 0.1086, 0.7168, 0.5081], ["C", "2i", 0.1352, 0.8343, 0.6734], ["C", "2i", 0.1981, 0.1048, 0.3989], ["C", "2i", 0.2273, 0.2187, 0.5646], ["C", "2i", 0.2712, 0.6216, 0.4571], ["C", "2i", 0.2731, 0.5749, 0.8854], ["C", "2i", 0.3792, 0.2648, 0.0734], ["H", "2i", -0.0047, -0.0094, 0.1496], ["H", "2i", -0.0164, 0.4186, 0.8234], ["H", "2i", 0.2081, 0.4663, 0.3932], ["H", "2i", 0.2787, 0.8582, 0.7663], ["H", "2i", 0.3165, 0.0354, 0.3637], ["H", "2i", 0.2645, 0.3049, 0.1362], ["H", "2i", 0.3295, 0.6667, 0.3717], ["H", "2i", 0.3334, 0.2584, 0.9494], ["H", "2i", 0.365, 0.2363, 0.6596], ["H", "2i", 0.4027, 0.6543, 0.564], ["H", "2i", 0.3993, 0.1265, 0.0661], ["O", "2i", 0.4317, 0.5877, 0.8253], ["N", "2i", 0.1061, 0.4318, 0.7783], ["S", "2i", 0.2748, 0.7233, 0.0745]], "relaxed_in": "r²SCAN+rVV10", "starting_structure": "a measured one from the Crystallography Open Database"}, "ground_state": {"method": "r²SCAN+rVV10", "program": "our DFT code", "energy_above_hull_meV_per_atom": 166, "magnetic_order": "none"}, "notes_on_the_results": {"notes": ["The remaining notes are on the crystal's structure and ground state.", "Its volume ends 7% smaller than in the measured structure from which it began. The calculation leaves out thermal and zero-point expansion."]}, "run_times": {"this_property": ["Our DFT code, r²SCAN+rVV10 single point with Bader charges (46 atoms, 96 k-points): 18 s on 16 vCPUs (AMD EPYC)."]}}